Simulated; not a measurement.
{"formula": "NaLa2SbO6", "space_group": "R-3", "property": "Bader charges", "method": {"name": "r²SCAN, with Bader's analysis of the density", "program": "our DFT code", "known_error": "In our tests on over 100 crystals, our DFT code's and VASP's mean charges of an element differed by 0.01 e in the median, and by about 0.3 e at most, in perchlorates, where our DFT code's match a calculation with all the electrons."}, "notes": ["A Bader charge is not an oxidation state: in a salt it's usually smaller, and in an alloy it also counts how the atoms share the space.", "Our own script averages the atoms' charges, and gives any maximum of the density on a bond between two like atoms of a non-metal or metalloid to those atoms.", "The values leave out spin–orbit coupling.", "The remaining notes are on the crystal's structure and ground state.", "The gap in r²SCAN is typically 20 to 30% too narrow, by our tests."], "values": {"mean_charges_e": {"Na": 0.87, "La": 2.16, "Sb": 3.03, "O": -1.37}, "mean_basin_volumes_Å3": {"Na": 7.1, "La": 19.0, "Sb": 8.6, "O": 14.0}}, "structure": {"cell": {"a": 5.875, "c": 13.801}, "sites": [["Na", "3a", 0, 0, 0], ["La", "6c", 0, 0, 0.2571], ["Sb", "3b", 0, 0, 0.5], ["O", "18f", 0.0499, 0.2967, 0.583]], "relaxed_in": "r²SCAN", "starting_structure": "a calculated one from the Alexandria database"}, "ground_state": {"method": "r²SCAN", "program": "our DFT code", "energy_above_hull_meV_per_atom": 30, "magnetic_order": "none"}, "notes_on_the_results": {"notes": ["The remaining notes are on the crystal's structure and ground state.", "The crystal lies 30 meV per atom above another structure of this formula, one from our own calculations in space group P2_1/c."]}, "run_times": {"this_property": ["Our DFT code, r²SCAN single point with Bader charges (10 atoms, 7×7×7 k-mesh): 20 s on 4 vCPUs (Intel Xeon)."]}}